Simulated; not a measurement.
{"property": "core-level binding energies and their shifts (XPS)", "surface": "bare TiN(111), ending in Ti", "species": "The face's own top atoms, with nothing added.", "structure_from": "r²SCAN+rVV10 in our DFT code relaxed it.", "series": ["Core levels of the bare close-packed faces of TiN, TaN and WC, changing the compound", "Core levels of TiN(111), changing how the surface is ended"], "slab": "The slab was cut from the bulk crystal, with 7 atomic layers, of which 4 are Ti. The lowest 3 are held at the bulk's places. A held layer of O covers its back. Here its cell has 48 Ti, 36 N and 12 O in all, on 0.93 nm². This slab's lowest state is magnetic in r²SCAN+rVV10, and more weakly so in RPBE, which wasn't checked against a measurement.", "definition": "A binding energy is the energy that takes one electron out of that atom's core shell, with the other electrons relaxed and the nuclei held, as in the main line of an X-ray photoelectron spectrum (XPS). It counts from the Fermi level. For a shift from a gas, the clean face's work function is added. A shift is this line less the other, so that a positive one is a higher binding energy. Its initial-state part is the change in the depth of the shell's Kohn–Sham level without a hole, and its final-state part is the rest, which is negative where the hole is better screened. Satellites, multiplets and vibrations are left out.", "method": "Plane-wave PAW DFT in VASP 6.6.1, in r²SCAN, RPBE and PBEsol, all on that one structure, with a cutoff of 450 eV, real-space projectors, Gaussian smearing of 0.15 eV, a shifted 3×3 mesh, and the Coulomb kernel cut off across the vacuum. The PAW files are Ti_sv, N_GW and O. Each energy is the difference of two self-consistent total energies, with and without the hole (ΔSCF). The hole is spherical and has no spin, and the rest of the core is frozen. The runs have no spin. The electron goes to the Fermi level. Our own classical correction, for a charge and its mirror image with the calculated dipole, takes out the repulsion of the hole's periodic images. Charges are Bader's, from critic2, and count the hole's own. They're only a rough guide to a shift, since a hole makes its atom's basin swell, and the border between two atoms of one element moves easily. A bond here is a distance within about 0.4 Å of the sum of two covalent radii.", "scale": "The calculation gives only differences, so each functional is made to match one measured line of each element, which no shift depends on: Ti 2p3/2 at 453.8 eV from the Fermi level in titanium (as given by the X-Ray Data Booklet); N 1s at 405.52 eV in NH3 gas (as given by Jana and Herbert, 2023).", "known_errors": "Our lab check was on faces of metals, clean and with atoms or small molecules. r²SCAN missed 19 measured shifts of the substrate's own top atoms by 0.07 eV on average, or 20% of their mean size (RPBE by 0.06 eV and PBEsol by 0.06 eV), and by 0.1 at most, and had the right sign in 15 of the 15 of 0.2 eV or more. It missed 34 binding energies by 0.20 eV on average, or 0.05% (RPBE by 0.26 eV and PBEsol by 0.27 eV), and by 0.7 at most. In a change of those from one species or surface to another it missed by 0.29 eV, or 23% of the changes' mean size. That met our own marks. It had no case like this one, with such a species on this sort of substrate, so these values' errors may be larger. The scale of Ti is set in a metallic crystal, and carries over to other materials less well. On such scales r²SCAN's binding energies of gases were off from measurements by -0.1 to +0.1 eV for Sn, -1.2 to -0.3 eV for Ti, -1.1 to -0.3 eV for Cr, +0.3 to +0.4 eV for Fe and +0.2 to +0.9 eV for Co (at most 0.3%), and no other element was tested. A distance between such a line and another element's has that error too, and shifts between like compounds should be surer. On the molecules by which we chose the PAW files, r²SCAN's shifts differed on average from those of all-electron PySCF, whose whole core relaxes, by 0.09 eV for Ti (3%; 3 molecules; 0.10 eV in the final-state part alone) and 0.04 eV for N (1%; 8 molecules; 0.02 eV in the final-state part alone). In tests on Al, Cu or Ru, a line moved by 0.02 eV on average and 0.07 at most with the holes twice as far apart, at the same coverage (6 holes, in PBEsol); by 0.01 eV on average and 0.02 at most with a finer k-mesh (6 holes, in PBEsol); by 0.04 eV on average and 0.14 at most with a cutoff of 600 eV and exact projectors (6 holes, in r²SCAN). At the top of a tall species the holes' distance moved one by 0.11 eV. No thicker slab of a metal was tested. A line also depends on its structure: bonds 0.02 Å shorter moved one molecule's Hf 4f by 0.22 eV.", "substrate": {"about": "Its own lines are of a hole in a supercell of 128 atoms of the bulk crystal, at the slab's calculated lattice. The scales' crystals have lattices of their own, so even a pure metal's line can differ a little from the one that sets its scale.", "binding_energy_eV": {"Ti 2p3/2": {"r²SCAN": 454.73, "RPBE": 454.75, "PBEsol": 454.76}, "N 1s": {"r²SCAN": 397.22, "RPBE": 397.22, "PBEsol": 397.43}}, "clean_face's_work_function_eV": {"r²SCAN": 4.75, "RPBE": 4.51, "PBEsol": 4.68}}, "lines": [{"line": "Ti 2p3/2", "atom": "Ti1", "which_is": "Ti bonded to 3 N", "atoms_like_it_with_itself": 12, "bond_lengths_ang": {"N": [2.06, 2.06, 2.06]}, "height_over_the_clean_face's_outermost_heavy_atom_ang": 0.0, "binding_energy_eV": {"r²SCAN": 453.93, "RPBE": 453.94, "PBEsol": 453.94}, "shifts": [{"from": "the substrate's own line", "eV": {"r²SCAN": -0.8, "RPBE": -0.81, "PBEsol": -0.82}, "initial-state_part_in_r²SCAN_eV": -0.75, "final-state_part_in_r²SCAN_eV": -0.05}], "in_r²SCAN": {"bader_charge_without_and_with_the_hole_e": [1.0, 0.59], "correction_for_the_hole's_images_already_included_eV": 0.0}}, {"line": "N 1s", "atom": "N2", "which_is": "N bonded to 6 Ti", "atoms_like_it_with_itself": 12, "bond_lengths_ang": {"Ti": [2.06, 2.06, 2.06, 2.11, 2.11, 2.11]}, "height_over_the_clean_face's_outermost_heavy_atom_ang": -1.1, "binding_energy_eV": {"r²SCAN": 397.43, "RPBE": 397.47, "PBEsol": 397.69}, "shifts": [{"from": "the substrate's own line", "eV": {"r²SCAN": 0.22, "RPBE": 0.25, "PBEsol": 0.25}, "initial-state_part_in_r²SCAN_eV": 0.15, "final-state_part_in_r²SCAN_eV": 0.07}], "in_r²SCAN": {"bader_charge_without_and_with_the_hole_e": [-1.89, -1.55], "correction_for_the_hole's_images_already_included_eV": 0.0}}, {"line": "Ti 2p3/2", "atom": "Ti3", "which_is": "Ti bonded to 6 N", "atoms_like_it_with_itself": 12, "bond_lengths_ang": {"N": [2.11, 2.11, 2.11, 2.12, 2.12, 2.12]}, "height_over_the_clean_face's_outermost_heavy_atom_ang": -2.3, "binding_energy_eV": {"r²SCAN": 454.67, "RPBE": 454.69, "PBEsol": 454.69}, "shifts": [{"from": "the substrate's own line", "eV": {"r²SCAN": -0.06, "RPBE": -0.06, "PBEsol": -0.07}, "initial-state_part_in_r²SCAN_eV": -0.17, "final-state_part_in_r²SCAN_eV": 0.11}], "in_r²SCAN": {"bader_charge_without_and_with_the_hole_e": [1.77, 1.41], "correction_for_the_hole's_images_already_included_eV": 0.0}}], "agreement_of_the_functionals": {"shifts_whose_sign_they_agree_on": 2, "shifts_whose_sign_they_disagree_on": 0, "other_shifts_within_0.1_eV_of_zero_in_one_or_more": 1, "their_mean_span": "0.02 eV, or 6% of the shifts' mean size"}, "structure": {"about": "In Å, with z along the outward normal. The atoms with lines are numbered, and the slab's nearest atoms follow.", "cell_ang": [[10.347, 0.0, 0.0], [-5.174, 8.961, 0.0], [0.0, 0.0, 19.0]], "atoms": ["Ti1 0.00 0.00 0.00", "N2 3.45 0.00 -1.13", "Ti3 1.72 0.00 -2.34", "N -1.72 0.00 -1.13", "N 0.86 -1.49 -1.12", "N 0.86 1.49 -1.12", "Ti 2.59 -1.49 0.00", "Ti 2.59 1.49 0.00", "Ti 5.17 0.00 0.00", "Ti 4.31 -1.49 -2.34", "Ti 4.31 1.49 -2.34", "N 0.00 0.00 -3.58", "N 2.59 -1.49 -3.58", "N 2.59 1.49 -3.58", "Ti -0.86 -1.49 -2.34", "Ti -0.86 1.49 -2.34", "Ti 1.72 -2.99 -2.34", "Ti 1.72 2.99 -2.34", "N 3.45 -2.99 -1.13", "N 3.45 2.99 -1.13", "N -4.31 -1.49 -1.12", "N 6.04 1.49 -1.12", "Ti -2.59 -1.49 0.00", "Ti -2.59 1.49 0.00", "Ti 0.00 -2.99 0.00", "Ti 0.00 2.99 0.00", "N 5.17 0.00 -3.58"]}, "run_times": ["the ground state of a slab in VASP, in PBEsol and then RPBE and then r²SCAN (96 atoms): 1,453 s on 16 vCPUs (AMD EPYC).", "a core hole of a slab in VASP, in PBEsol and then RPBE and then r²SCAN, 3 runs (96 atoms): 2,693 to 4,519 s each on 16 vCPUs (AMD EPYC, Intel Xeon).", "a ground state or a core hole in VASP, with no result as it ran out of memory: 20 s on 16 vCPUs (Intel Xeon).", "the ground state of a crystal in VASP, in PBEsol and then RPBE and then r²SCAN (128 atoms): 4,989 s on 32 vCPUs (Intel Xeon).", "a core hole of a crystal in VASP, in PBEsol and then RPBE and then r²SCAN, 2 runs (128 atoms): 7,140 to 7,845 s each on 16 vCPUs (AMD EPYC, Intel Xeon)."]}